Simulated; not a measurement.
{"material": "Pd(111) on SrO(001) (rock salt structure)", "family": "metal films on oxides and halides", "design": {"metal": "Pd(111)", "substrate": "SrO(001)"}, "interface": "Pd(111) on SrO(001) (rock salt structure)", "metal_structure": "fcc", "model": "A clean film on a clean face, at 0 K. It is strained to a common cell with at least six of its atoms to a layer, and never to a smaller one or a multiple of that, even where the two lattices match, so it usually meets the face at many different sites. The work of adhesion is the work to part them, or twice the metal's surface energy if that is less. The contact angle follows from it by the Young–Dupré equation.", "method": "r²SCAN+rVV10 with PAW at 450 eV, in the DFT code. The learned potential PET-MAD searched for the face's reconstruction and the film's placing, and DFT relaxed the lowest that it found, with the ceramic's lower half held and the film's outer layers rigid. There is no dipole correction. Each material's crystal and surface energy, and an insulator's band edges, were calculated once beforehand, and aren't among this design's timed runs.", "check_against_measurements": {"summary": "The work of adhesion was compared with published wetting, mostly read at second hand (Harding 1970, Ogino 1973, Li 1992, Gladkikh 2015, and others). Nearly all is of liquid drops, whose works were divided by 0.78, the median ratio of the liquids' measured tensions to the calculated surface energies. On 46 pairs, changes were 0.73 J/m² off, against 0.84 for predicting none, but changes of substrate alone were no better than predicting none, and Fe, Co and Ni on silica came out about 1 J/m² too low. So the least change is supported only for a change of metal. A single contact angle, fitted to all pairs, does better, at 0.60. Pairs that reacted in the laboratory were left out, though some are allowed here, such as Ti on MgO. The angle was not scored, and the height and the barrier are unchecked. Three pairs that were found later, on Y₂O₃ and BaTiO₃, were missed by 0.4 to 0.6 J/m², and leave those figures nearly as they are. Only 16 of the listed crystals were compared, so the rest are unchecked, as are films of Sb, Bi and compounds.", "properties": {"work of adhesion": {"bar": "missed, with an error in a change of 0.73 J/m² where at most 0.45 was allowed, and 73% of signs right where 80% were needed", "least_change_taken_as_resolved": "0.8 J/m²"}}, "failed": {"a work of adhesion's change between two substrates": "an error in a change of 0.68 J/m², against a bar of 0.45 and 0.60 for predicting no change"}}, "work_of_adhesion_J_per_m2": 1.13, "work_to_part_J_per_m2": 1.13, "work_to_part_before_sides_relax_J_per_m2": 1.4, "work_to_part_by_PET_MAD_J_per_m2": 0.73, "given_back_as_sides_relax_J_per_m2": {"film": 0.15, "ceramic": 0.12}, "contact_angle_degrees": 114, "metal_surface_energy_J_per_m2": 1.89, "ceramic_surface_energy_mean_of_both_faces_J_per_m2": 0.76, "first_layer_above_highest_ceramic_atom_angstrom": 2.53, "first_layer_to_nearest_ceramic_atom": {"Pd–O": {"least_angstrom": 2.16, "mean_angstrom": 3.16, "film_atoms": 12, "film_atoms_near_the_least": 2, "near_means_within_angstrom": 0.35}, "Pd–Sr": {"least_angstrom": 2.92, "mean_angstrom": 3.14, "film_atoms": 12, "film_atoms_near_the_least": 10, "near_means_within_angstrom": 0.35}}, "in_the_top_angstrom_of_a_cell_of_the_bare_face": "1 Sr and 1 O", "area_angstrom2": 79.3, "film_principal_strains": [0.0386, -0.0301], "angle_as_laid_between_film_shortest_in_plane_bond_and_face_shortest_repeat_degrees": 0.0, "k_mesh": [3, 3, 1], "electron_barrier_with_HSE06_edges_eV": 2.97, "ceramic_HSE06_gap_on_its_mesh_eV": 4.79, "barrier_range_over_the_middle_atoms_eV": 0.48, "barrier_definition": "The bulk's HSE06 conduction edge, lined up on the electrostatic potential at the slab's middle atoms, less the slab's r²SCAN+rVV10 Fermi level. The range is the span of those atoms' line-ups. That span is between single sites of a thin, relaxed slab, and isn't the mean's error. In 173 test designs the innermost atoms alone moved the mean by at most about 0.25 eV.", "bulk_HSE06_and_r2SCAN_edges_seconds_on_16_CPUs": 6, "structure_relaxed_by_PET_MAD": {"cell_angstrom": [[3.635, 7.269, 0.0], [-7.269, 7.269, 0.0], [0.0, 0.0, 28.324]], "elements": ["O", "O", "O", "O", "O", "O", "Sr", "Sr", "Sr", "Sr", "Sr", "Sr", "O", "O", "O", "O", "O", "O", "Sr", "Sr", "Sr", "Sr", "Sr", "Sr", "O", "O", "O", "O", "O", "O", "Sr", "Sr", "Sr", "Sr", "Sr", "Sr", "O", "O", "O", "O", "O", "O", "Sr", "Sr", "Sr", "Sr", "Sr", "Sr", "Pd", "Pd", "Pd", "Pd", "Pd", "Pd", "Pd", "Pd", "Pd", "Pd", "Pd", "Pd", "Pd", "Pd", "Pd", "Pd", "Pd", "Pd", "Pd", "Pd", "Pd", "Pd", "Pd", "Pd", "Pd", "Pd", "Pd", "Pd", "Pd", "Pd", "Pd", "Pd", "Pd", "Pd", "Pd", "Pd", "Pd", "Pd", "Pd", "Pd", "Pd", "Pd", "Pd", "Pd", "Pd", "Pd", "Pd", "Pd"], "positions_angstrom": [[-1.817, 5.451, 5.555], [-1.817, 9.086, 5.555], [-1.817, 12.721, 5.555], [-5.452, 9.086, 5.555], [1.817, 5.451, 5.555], [1.817, 9.086, 5.555], [-0.0, 10.904, 5.5], [-3.635, 7.269, 5.5], [-3.635, 10.904, 5.5], [-3.635, 14.538, 5.5], [-0.0, 3.634, 5.5], [-0.0, 7.269, 5.5], [-3.635, 3.635, 8.036], [-3.635, 7.27, 8.036], [-3.635, 10.904, 8.036], [0.0, 0.0, 8.036], [0.0, 3.635, 8.036], [0.0, 7.27, 8.036], [-1.817, 5.452, 8.036], [-1.817, 9.087, 8.036], [-5.452, 5.452, 8.036], [-5.452, 9.087, 8.036], [1.817, 5.452, 8.036], [-1.817, 1.817, 8.036], [-1.795, 5.469, 10.627], [-1.786, 9.061, 10.628], [-5.483, 5.466, 10.625], [-5.485, 9.056, 10.629], [1.815, 5.482, 10.646], [-1.824, 1.772, 10.659], [-3.646, 3.633, 10.629], [-3.639, 7.267, 10.637], [-3.633, 10.886, 10.62], [-0.006, -0.007, 10.662], [-0.009, 3.622, 10.629], [-0.003, 7.266, 10.662], [-3.645, 3.639, 13.056], [-3.64, 7.267, 13.066], [-3.63, 10.88, 13.031], [-7.341, 7.232, 13.456], [-0.017, 3.625, 13.048], [0.055, 7.241, 13.46], [-1.87, 5.437, 13.263], [-1.87, 9.119, 13.291], [-5.421, 5.405, 13.266], [-5.414, 9.088, 13.292], [1.808, 5.32, 13.242], [-1.822, 1.917, 13.284], [-4.028, 14.357, 15.567], [-2.604, 11.893, 16.126], [-1.068, 9.516, 16.184], [-6.914, 14.392, 15.568], [-5.292, 11.903, 16.146], [-3.804, 9.509, 16.141], [-2.32, 7.09, 16.083], [-8.007, 11.903, 16.082], [-2.916, 16.777, 16.159], [-1.367, 14.338, 16.094], [0.134, 11.911, 16.079], [-5.634, 16.75, 16.212], [-4.308, 15.882, 18.345], [-2.874, 13.518, 18.269], [-1.309, 11.075, 18.377], [-7.048, 15.869, 18.349], [-5.58, 13.559, 18.181], [-4.033, 11.078, 18.389], [-2.506, 8.629, 18.372], [-8.261, 13.488, 18.283], [-6.751, 11.083, 18.378], [-5.228, 8.638, 18.366], [-0.099, 13.473, 18.343], [-5.845, 18.341, 18.367], [-4.526, 17.48, 20.577], [-3.011, 15.057, 20.577], [-1.497, 12.634, 20.577], [0.018, 10.211, 20.577], [-5.737, 15.057, 20.577], [-4.223, 12.634, 20.577], [-2.708, 10.211, 20.577], [-1.194, 7.787, 20.577], [-6.949, 12.634, 20.577], [-5.434, 10.211, 20.577], [-3.92, 7.787, 20.577], [-2.405, 5.364, 20.577], [-4.324, 14.249, 22.824], [-2.809, 11.826, 22.824], [-1.295, 9.403, 22.824], [-7.05, 14.249, 22.824], [-5.535, 11.826, 22.824], [-4.021, 9.403, 22.824], [-2.506, 6.98, 22.824], [-8.261, 11.826, 22.824], [-3.112, 16.672, 22.824], [-1.598, 14.249, 22.824], [-0.083, 11.826, 22.824], [-5.838, 16.672, 22.824]]}, "structure_relaxed_by_DFT": {"cell_angstrom": [[3.635, 7.269, 0.0], [-7.269, 7.269, 0.0], [0.0, 0.0, 28.324]], "elements": ["O", "O", "O", "O", "O", "O", "Sr", "Sr", "Sr", "Sr", "Sr", "Sr", "O", "O", "O", "O", "O", "O", "Sr", "Sr", "Sr", "Sr", "Sr", "Sr", "O", "O", "O", "O", "O", "O", "Sr", "Sr", "Sr", "Sr", "Sr", "Sr", "O", "O", "O", "O", "O", "O", "Sr", "Sr", "Sr", "Sr", "Sr", "Sr", "Pd", "Pd", "Pd", "Pd", "Pd", "Pd", "Pd", "Pd", "Pd", "Pd", "Pd", "Pd", "Pd", "Pd", "Pd", "Pd", "Pd", "Pd", "Pd", "Pd", "Pd", "Pd", "Pd", "Pd", "Pd", "Pd", "Pd", "Pd", "Pd", "Pd", "Pd", "Pd", "Pd", "Pd", "Pd", "Pd", "Pd", "Pd", "Pd", "Pd", "Pd", "Pd", "Pd", "Pd", "Pd", "Pd", "Pd", "Pd"], "positions_angstrom": [[-1.817, 5.451, 5.555], [-1.817, 9.086, 5.555], [-1.817, 12.721, 5.555], [-5.452, 9.086, 5.555], [1.817, 5.451, 5.555], [1.817, 9.086, 5.555], [-0.0, 10.904, 5.5], [-3.635, 7.269, 5.5], [-3.635, 10.904, 5.5], [-3.635, 14.538, 5.5], [-0.0, 3.634, 5.5], [-0.0, 7.269, 5.5], [-3.635, 3.635, 8.036], [-3.635, 7.27, 8.036], [-3.635, 10.904, 8.036], [0.0, 0.0, 8.036], [0.0, 3.635, 8.036], [0.0, 7.27, 8.036], [-1.817, 5.452, 8.036], [-1.817, 9.087, 8.036], [-5.452, 5.452, 8.036], [-5.452, 9.087, 8.036], [1.817, 5.452, 8.036], [-1.817, 1.817, 8.036], [-1.798, 5.467, 10.65], [-1.788, 9.064, 10.659], [-5.48, 5.46, 10.652], [-5.48, 9.056, 10.656], [1.818, 5.474, 10.662], [-1.825, 1.777, 10.675], [-3.64, 3.636, 10.611], [-3.637, 7.265, 10.611], [-3.631, 10.885, 10.602], [-0.003, -0.01, 10.63], [-0.004, 3.624, 10.601], [-0.002, 7.265, 10.63], [-3.64, 3.654, 13.061], [-3.638, 7.261, 13.056], [-3.631, 10.868, 13.033], [-7.33, 7.239, 13.417], [-0.012, 3.622, 13.03], [0.05, 7.244, 13.412], [-1.852, 5.438, 13.212], [-1.86, 9.105, 13.235], [-5.423, 5.414, 13.218], [-5.422, 9.08, 13.232], [1.808, 5.335, 13.195], [-1.815, 1.897, 13.227], [-4.035, 14.371, 15.548], [-2.597, 11.916, 16.05], [-1.061, 9.517, 16.093], [-6.894, 14.401, 15.54], [-5.293, 11.914, 16.071], [-3.797, 9.524, 16.021], [-2.315, 7.094, 15.983], [-8.003, 11.913, 15.998], [-2.915, 16.802, 16.053], [-1.353, 14.353, 15.988], [0.145, 11.91, 15.954], [-5.626, 16.777, 16.124], [-4.29, 15.901, 18.234], [-2.847, 13.535, 18.179], [-1.294, 11.091, 18.268], [-7.04, 15.886, 18.243], [-5.55, 13.588, 18.054], [-4.018, 11.082, 18.288], [-2.504, 8.645, 18.263], [-8.239, 13.51, 18.175], [-6.734, 11.095, 18.283], [-5.217, 8.653, 18.249], [-0.082, 13.491, 18.233], [-5.832, 18.369, 18.261], [-4.529, 17.492, 20.456], [-3.014, 15.069, 20.456], [-1.5, 12.646, 20.456], [0.014, 10.223, 20.456], [-5.74, 15.069, 20.456], [-4.226, 12.646, 20.456], [-2.712, 10.223, 20.456], [-1.197, 7.8, 20.456], [-6.952, 12.646, 20.456], [-5.438, 10.223, 20.456], [-3.923, 7.8, 20.456], [-2.409, 5.377, 20.456], [-4.327, 14.261, 22.703], [-2.812, 11.838, 22.703], [-1.298, 9.415, 22.703], [-7.053, 14.261, 22.703], [-5.538, 11.838, 22.703], [-4.024, 9.415, 22.703], [-2.51, 6.992, 22.703], [-8.265, 11.838, 22.703], [-3.115, 16.685, 22.703], [-1.601, 14.261, 22.703], [-0.086, 11.838, 22.703], [-5.841, 16.685, 22.703]]}, "notes_on_the_results": {"warnings": ["The ceramic's top, from which the height is taken, is at its highest O, and 0.26 Å above the bare face's. Of the atoms in its outer 1 Å, 2 of 6 O have risen by 0.31 to 0.32 Å. The rest have kept their heights within 0.1 Å."]}, "run_times": ["search of a film's placings with PET-MAD (96 atoms): 68 s on 16 vCPUs (AMD EPYC).", "r²SCAN+rVV10 relaxation of a slab, 5 runs (48 to 96 atoms): 30 to 239 s each on 16 vCPUs (AMD EPYC).", "r²SCAN+rVV10 levels of a slab (96 atoms): 94 s on 16 vCPUs (AMD EPYC)."]}